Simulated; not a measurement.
{"formula": "K4CuV5O15Cl", "space_group": "P4", "property": "magnetic ground state among collinear orders", "method": {"name": "r²SCAN", "program": "dft", "known_error": "On insulators without a U in our tests, it told rightly whether a magnet has a net moment or is an antiferromagnet in 124 of 135, missed measured ordered moments by 0.4 μB on average, and gave an order to 9 of 22 that really have none. Its competing phases and elements may have used one too. Put on one zero, their energies agreed within 0.13 meV per atom in nine of ten, but about one magnetic run in fifty ended in another state."}, "notes": ["The moments are spins alone, and a site's is that within a sphere whose radius is about 0.4 of its atom's shortest bond.", "A label such as O3 counts that element's sites, in the structure's order."], "caution": "Some of these results are doubtful; see the notes after them.", "structure": {"cell": {"a": 8.841, "c": 5.466}, "sites": [["K", "4d", 0.1533, 0.3149, 0], ["Cu", "1a", 0, 0, 0.4069], ["V", "1b", 0.5, 0.5, 0.4377], ["V", "4d", 0.138, 0.6303, 0.4703], ["O", "1b", 0.5, 0.5, 0.7268], ["O", "2c", 0, 0.5, 0.3507], ["O", "4d", 0.0929, 0.8028, 0.3686], ["O", "4d", 0.1396, 0.622, 0.7687], ["O", "4d", 0.3143, 0.5836, 0.3455], ["Cl", "1a", 0, 0, 0.8707]], "relaxed_in": "r²SCAN", "starting_structure": "a measured one from the Crystallography Open Database"}, "values": {"magnetic_order": "ferromagnetic", "kind_of_order_is_decided_in_this_method": false, "net_moment_μB_per_formula_unit": 1.0, "magnetisation_T": 0.027, "site_moments_μB": {"Cu": 0.7, "O3": 0.05}, "list_of_orders": [{"order": "spins opposed in all of the Cu–Cu pairs at 5.47 Å and all at 8.84 Å", "energy_meV_per_magnetic_atom": -0.1}, {"order": "spins opposed in all of the Cu–Cu pairs at 5.47 Å and half at 8.84 Å", "energy_meV_per_magnetic_atom": -0.1}, {"order": "spins opposed in all of the Cu–Cu pairs at 5.47 Å and none at 8.84 Å", "energy_meV_per_magnetic_atom": -0.1}, {"order": "spins opposed in none of the Cu–Cu pairs at 5.47 Å and all at 8.84 Å", "energy_meV_per_magnetic_atom": 0.0}, {"order": "parallel spins", "energy_meV_per_magnetic_atom": 0}]}, "ground_state": {"method": "r²SCAN", "program": "dft", "energy_above_hull_meV_per_atom": 0}, "notes_on_the_results": {"notes": ["By their coarse meshes of k-points, the list's energies can be several meV off.", "The lowest orders that were compared lie within 1 meV per magnetic atom of each other, so in this method the crystal would order only below about 10 K, if at all, unless other pairs of spins couple more strongly.", "The magnetic order is undecided, since the lowest states are too close to rank with confidence. One of them has opposed spins and no net moment, and the values are for another. The pairs that Cl bridges at over 140° are Cu–Cl–Cu at 5.47 Å (180°).", "No state is clearly lower than this one, of those found from seven collinear starts. The list's distances and energies, per Cu, are from rougher runs with fewer k-points, on the structure relaxed from parallel spins. With the full k-points, and relaxed only where that promised a gain, the best other state lies 0.1 meV per Cu lower. That is so slight that parallel spins are shown by convention. The gap depends on the order: in r²SCAN and on the same k-points, another state, with opposed spins and no net moment, has a gap that is 0.20 eV wider. The list leaves out further states, from 0.0 up.", "Without a U, the gap in r²SCAN of a compound with moments on an open d shell can be several times too narrow."]}}